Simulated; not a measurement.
{"formula": "SrCo2GeN", "space_group": "Cmcm", "property": "magnetic ground state among collinear orders", "method": {"name": "r²SCAN", "program": "dft", "known_error": "On metals of V to Ni other than oxides and halides in our tests, it told rightly whether a magnet has a net moment or is an antiferromagnet in 82 of 96, made strong magnets' net moments 14% too large on average, and gave moments to 13 of 22 that have no magnetic order. Its competing phases and elements may have used any of our builds. Put on one zero, their energies agreed within 0.13 meV per atom in nine of ten, but about one magnetic run in fifty ended in another state."}, "notes": ["The moments are spins alone, and a site's is that within a sphere whose radius is about 0.4 of its atom's shortest bond.", "Plain r²SCAN's moments in the antiferromagnetic metals that we tested were about right where the measured ones are large, but 1 to 2 μB too high where those are about 2 μB or less. Plain r²SCAN also gives moments, small or large, to many metals that have no magnetic order.", "r²SCAN puts the magnetic metals Cr, Fe and Co too low in energy beside many of their compounds, so this crystal's energy above the hull may be too high."], "caution": "Some of these results are doubtful; see the notes after them.", "structure": {"cell": {"a": 3.903, "b": 10.912, "c": 6.89}, "sites": [["Sr", "4c", 0, 0.449, 0.25], ["Co", "8f", 0, 0.1574, 0.0575], ["Ge", "4c", 0, 0.7279, 0.25], ["N", "4a", 0, 0, 0]], "relaxed_in": "r²SCAN", "starting_structure": "a calculated one from the Alexandria database"}, "values": {"magnetic_order": "antiferromagnetic", "kind_of_order_is_decided_in_this_method": true, "net_moment_μB_per_formula_unit": 0.0, "site_moments_μB": {"Co": [1.26, -1.26]}, "list_of_orders": [{"order": "the ground state's order (spins opposed in all of the Co–Co pairs at 2.61 Å, none at 2.92 Å and all at 3.45 Å)", "energy_meV_per_magnetic_atom": -75}, {"order": "spins opposed in none of the Co–Co pairs at 2.61 Å, half at 2.92 Å and all at 3.45 Å", "energy_meV_per_magnetic_atom": -70}, {"order": "spins opposed in none of the Co–Co pairs at 2.61 Å, none at 2.92 Å and all at 3.45 Å (1.0 μB on Co)", "energy_meV_per_magnetic_atom": -54}, {"order": "spins opposed in all of the Co–Co pairs at 2.61 Å, half at 2.92 Å and all at 3.45 Å", "energy_meV_per_magnetic_atom": -37}, {"order": "no moments", "energy_meV_per_magnetic_atom": 0}]}, "ground_state": {"method": "r²SCAN", "program": "dft", "energy_above_hull_meV_per_atom": 38}, "notes_on_the_results": {"notes": ["By their coarse meshes of k-points, the list's energies can be several meV off.", "Spins are opposed in all of the Co–Co pairs at 2.65 Å and in none at 2.92 Å. The pairs that N bridges at over 140° are Co–N–Co at 3.52 Å (180°), all opposed.", "This is the lowest state found from 15 collinear starts. The list's distances and energies, per Co, are from rougher runs with fewer k-points, on the structure relaxed from parallel spins. With the two compared states relaxed and with the full k-points, this state lies 91 meV per Co below the state without moments. The list leaves out further states, from −34 up."]}}